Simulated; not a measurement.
{"formula": "Ca5Au2", "space_group": "C2/c", "property": "surface energy and work function", "of": {"face": "(1 1 0)", "termination": "Ca, with Au at 1.06 Å beneath it as cut"}, "method": {"name": "r²SCAN on a slab", "program": "dft", "known_error": "In our r²SCAN tests, work functions were 0.2 eV too low on average and up to 0.7 (37 faces of 16 crystals), and five elements' mean surface energies within 21% of measurement; compounds' are untested."}, "notes": ["The surface stress is rough: in our test on one face of a metal, it went from 0.8 to 1.9 N/m with the mesh and the thickness.", "The cut parts a slightly buckled plane of atoms, and a face that ends in the whole plane can have very different values.", "The cut breaks 13.0 Ca–Ca (3.73 to 3.90 Å) and 8.6 Ca–Au (3.01 to 3.23 Å) bonds per nm², for the two new faces together.", "The slab is bare and stoichiometric. A learned potential (PET-OMat) chose its cut and starting positions, from which r²SCAN relaxed it, with its middle held. A reconstruction may have been missed, and no other thickness was tried.", "The values leave out spin–orbit coupling."], "structure": {"cell": {"a": 16.781, "b": 6.917, "c": 7.717, "beta": 97.73}, "sites": [["Ca", "4e", 0, 0.0744, 0.25], ["Ca", "8f", 0.0911, 0.3945, 0.921], ["Ca", "8f", 0.2178, 0.0799, 0.3162], ["Au", "8f", 0.1107, 0.2087, 0.5817]], "relaxed_in": "r²SCAN", "starting_structure": "a measured one from the Crystallography Open Database", "slab": {"atoms": 28, "thickness_A": 12.8, "surface_cell": {"a": 7.72, "b": 9.08, "gamma": 97.1}}}, "values": {"surface_energy_J_per_m2": 0.68, "work_function_eV": 2.75, "tensile_surface_stress_averaged_over_directions_N_per_m": 0.3, "outer_atoms_move_out_from_slab_middle_A": {"Ca": -0.33}}, "ground_state": {"method": "r²SCAN", "program": "dft", "energy_above_hull_meV_per_atom": 0, "magnetic_order": "none"}, "notes_on_the_results": {"notes": ["Another cut of this face gives 0.72 J/m²."]}, "run_times": {"this_property": ["The learned potential PET-OMat, first guess at the structure, which DFT may not use (14 atoms): 9 s on 4 vCPUs (Intel Xeon).", "The learned potential PET-OMat, screening and relaxations of candidate slabs, 3 runs (at most 112 atoms): from 45 s (1 face) to 3.2 min (15 faces) on 16 vCPUs, summing to 4.9 min.", "r²SCAN relaxation in a fixed cell, 4 runs (28 atoms, cell with vacuum): from 45 s (30 k-points, 4 steps) to 56 s (20 k-points, 5 steps) on 16 vCPUs (AMD EPYC), summing to 3.4 min.", "r²SCAN single point, 7 runs: from 28 s (14 atoms, 448 k-points) to 61 s (28 atoms, 48 k-points, cell with vacuum) on 16 vCPUs (AMD EPYC), summing to 5.5 min.", "Together these used 3.7 vCPU-hours.", "These runs were for 4 cuts of its faces together."]}}